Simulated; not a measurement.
{"formula": "RuSe2", "space_group": "Pa-3", "property": "relaxed structure and ground state", "method": {"name": "r²SCAN+rVV10", "program": "dft", "in_general": "The crystal is relaxed with density functional theory in a plane-wave PAW code, using r²SCAN+rVV10, with spin. That is r²SCAN, a meta-GGA functional, with the nonlocal rVV10 term for dispersion forces. DFT starts from a learned potential's guess (PET-MAD or PET-OMat) where that lies near the starting structure, and from the starting structure too where the guess goes far. A few collinear magnetic orders are tried wherever a moment survives, and the relaxation keeps the starting symmetry unless such an order lowers it. All this is at 0 K, for perfectly ordered crystals, without zero-point energy, spin–orbit coupling or a Hubbard U."}, "values": {"volume_Å3_per_atom": 17.56, "density_g_per_cm3": 8.16, "formation_energy_eV_per_atom": -0.55, "cohesive_energy_eV_per_atom": 4.58, "band_gap_eV": 0.47, "least_direct_gap_eV": 0.78, "magnetic_order": "none"}, "structure": {"cell": {"a": 5.951}, "sites": [["Ru", "4a", 0, 0, 0], ["Se", "8c", 0.3801, 0.3801, 0.3801]], "relaxed_in": "r²SCAN+rVV10", "starting_structure": "a measured one from the Crystallography Open Database", "before_relaxation": {"space_group": "Pa-3", "cell": {"a": 5.934}, "sites": [["Ru", "4a", 0, 0, 0], ["Se", "8c", 0.3807, 0.3807, 0.3807]]}}, "measured": ["Measured at an unlisted temperature: a = 5.934 Å (Lutz et al., Acta Crystallographica C, 1990; COD 9014395). The relaxed volume is 0.9% larger. In the measured cell, the relaxed fractional coordinates put every atom within 0.01 Å of its measured place."], "notes_on_the_results": {"notes": ["Relaxed RuSe₂: space group Pa-3, 12 atoms in the primitive cell, 17.56 Å³ per atom, 8.16 g/cm³", "Neighbours: Ru has 6 Se at 2.48 Å [RuSe₆ octahedron, angles 85 to 95°]. Se has 1 Se at 2.47 Å and 3 Ru at 2.48 Å.", "Formation energy: −0.550 eV per atom, from hcp Ru (space group P6_3/mmc) and trigonal Se (space group P3_121).", "Magnetism: no moments survive from a start with parallel spins.", "Band gap (r²SCAN+rVV10): 0.47 eV, indirect, from a point near k = (0.41, 0, 0) to Γ. The least direct gap is 0.78 eV, at Γ. Here k is in the reciprocal axes of the conventional cell."]}, "run_times": {"this_calculation": ["r²SCAN+rVV10 single point, 3 runs (12 atoms): from 8 s (250 k-points) to 11 s (256 k-points) on 4 vCPUs, summing to 30 s.", "r²SCAN+rVV10 relaxation (12 atoms, 5×5×5 k-mesh, 5 steps): 6 s on 4 vCPUs (AMD EPYC 9R45).", "r²SCAN+rVV10 single point with band energies, 2 runs (12 atoms, 108 k-points): 16 s (bands at 66 k-points) and 16 s (bands at 15 k-points) on 4 vCPUs (Intel Xeon).", "Together these used 4.5 vCPU-minutes."]}}